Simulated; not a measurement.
{"formula": "PtO2", "space_group": "P6_3mc", "property": "doping limits", "method": {"name": "r²SCAN+rVV10 supercells of the charged native defects, at one k-point, corrected for their size, and set against HSE06's band edges", "program": "VASP 6.6.1, with our DFT code for the band edges and the permittivity, and pydefect 0.10.1 for the correction", "known_error": "Where two crystals' limits differed by 0.75 eV or more, the one with the lower value had reached the higher measured carrier density in 26 of 26 p-type pairs, mostly against three oxides, and 36 of 47 n-type ones, and in wide gaps the limits can be too hopeful by 0.7 eV or more."}, "notes": ["The limits are from vacancies of Pt and O; interstitial Pt and O; the antisites O on Pt and Pt on O. Net charges are in brackets, with any spin. With its electrons paired, each is taken at its usual charges, or, if it has none, at growing charges of both signs, up to one that is too great for it, and beyond 4 only as far as its ions' full charges lead. Unpaired electrons are tried where one of those states has a level for them. A listed state needn't be the defect's stable one anywhere in the gap, and at a high charge may include carriers that the host traps beside it. The supercell has 72 atoms, and its images lie 10.3 Å apart. There, at one mean-value k-point, away from Γ, VASP relaxed 46 defect structures with PBEsol, and then, with r²SCAN+rVV10, each defect's best at each charge that it held. A relaxation stops, often at its first step in the second functional, once it is predicted to gain under 4 meV more in the first or 8 meV in the second, and that gain is counted. One that runs out of steps may have up to 50 meV left. The size correction (after Kumagai and Oba) uses a static permittivity of 3.7 to 12.9 by axis.", "A limit is the Fermi level at which the first of these native defects costs nothing, and says nothing of whether a dopant dissolves or is shallow.", "The remaining notes are on the crystal's structure and ground state.", "In our tests on compounds of Rh, Ir, Pd, Pt or Au with oxygen or a halogen, the gap in r²SCAN+rVV10 was typically 30 to 50% narrower than HSE06's, which may itself be too wide."], "caution": "Some of these results are doubtful; see the notes after them.", "structure": {"cell": {"a": 3.118, "c": 8.246}, "sites": [["Pt", "2b", "1/3", "2/3", 0], ["O", "2a", 0, 0, 0.1133], ["O", "2b", "1/3", "2/3", 0.387]], "relaxed_in": "r²SCAN+rVV10", "starting_structure": "a calculated one from the Materials Project"}, "values": {"host_band_gap_eV": 3.04, "p_type_limit_above_valence_band_eV": -0.59, "n_type_limit_below_conduction_band_eV": -0.42, "growth_for_these_limits": "the one that needs the least gas", "are_only_lower_bounds": true}, "ground_state": {"method": "r²SCAN+rVV10", "program": "our DFT code", "energy_above_hull_meV_per_atom": 73, "magnetic_order": "none"}, "notes_on_the_results": {"notes": ["Aligned by the mean electrostatic potential, HSE06's valence-band top lies 0.93 eV below r²SCAN+rVV10's, and its conduction-band bottom 0.52 eV above r²SCAN+rVV10's, whose gap is 1.60 eV with the supercell's settings. These values leave out spin–orbit coupling, which widens the ground state's gap by 0.02 eV. In compounds of Pt, HSE06's gap may err either way, and the limits with it, which we haven't checked. The chemical potentials are bounded by the crystal's competing phases, calculated in our DFT code with r²SCAN+rVV10 at 0 K, and by O₂ at 1000 K and 1 bar, with free energies from CODATA and the NIST-JANAF tables. Any lower form of its own formula is ignored.", "p-type limit: −0.59 eV, counted from the valence-band top into the gap, and so inside the band. Only with the Fermi level there would interstitial Pt (4+) cost nothing. In a gap this wide, the error in that edge leaves it open whether p-type doping is hindered. This is with chemical potentials, counted from the elements at 0 K, of −0.57 eV for Pt and −0.61 eV for O, in equilibrium with solid Pt₃O₄ from the Materials Project. By these energies the crystal can't form from O₂ at 1000 K and 1 bar (−1.10 eV for O), so the growth that needs the least of that gas is taken, whether or not it is the best. For p-type doping it is usually the worst.", "In that growth, with the Fermi level at the valence-band top, the formation energies, in the order in which the donors would pin it, are 2.36 eV for interstitial Pt (4+), 2.35 eV for interstitial Pt (3+, spin 1/2), 1.48 eV for Pt on O (+, spin 1/2), 2.99 eV for interstitial Pt (2+, spin 1) and 4.53 eV for interstitial Pt (+, spin 3/2). Where a defect costs more at a greater charge, by these energies it never takes that charge with the Fermi level in the gap. Interstitial Pt (4+) has 6 O at 2.05 to 2.13 Å.", "n-type limit: −0.42 eV, counted from the conduction-band bottom into the gap, and so inside the band. Only with the Fermi level there would the Pt vacancy (4−) cost nothing. In a gap this wide, the error in that edge leaves it open whether n-type doping is hindered. This is in the same growth.", "In that growth, with the Fermi level at the conduction-band bottom, the formation energies, in the order in which the acceptors would pin it, are 1.70 eV for the Pt vacancy (4−), 1.39 eV for the Pt vacancy (3−, spin 1/2), 3.67 eV for O on Pt (4−), 3.15 eV for O on Pt (3−, spin 1/2), 3.26 eV for O on Pt (2−, spin 1), 4.40 eV for interstitial O (2−), 3.74 eV for O on Pt (−, spin 3/2) and 3.94 eV for interstitial O (−, spin 1/2). Where a defect costs more at a greater charge, by these energies it never takes that charge with the Fermi level in the gap. Around the Pt vacancy (4−), its 6 nearest O (at first 2.03 Å away) move about 0.15 Å outwards.", "The O vacancy (2+), the O vacancy (+), O on Pt (2+), O on Pt (+) and Pt on O (2+) are left out, since each doesn't hold that charge here, and takes electrons from the valence band or from distant atoms. O on Pt (6−), O on Pt (5−), Pt on O (2−) and Pt on O (−) are left out, since each doesn't hold that charge here, and gives electrons to the conduction band or to distant atoms. Whether a defect holds a charge was tested only in PBEsol or r²SCAN, so a state that is left out might be held with the Fermi level between r²SCAN's band edge and HSE06's. Both limits lie beyond r²SCAN's own band edges, so such a state could pin the Fermi level sooner. A hole or an electron in a wide orbital that is made of a band's own states is taken to move with that band's edge from r²SCAN to HSE06. The formation energies above include that change, which is 1.03 eV for interstitial O (2−) and 0.52 eV for interstitial O (−, spin 1/2).", "A separate study of interstitial Pt found a state at a charge of +3 that isn't counted here. In the same growth it would put the p-type limit at −0.42 eV, so the one that is given may be too hopeful.", "The remaining notes are on the crystal's structure and ground state.", "The crystal lies 73 meV per atom above another structure of this formula, a measured one (COD 1530633) in space group Pnnm."]}, "run_times": {"this_property": ["Our DFT code, r²SCAN single point, 2 runs (6 atoms): 5 s (192 k-points) and 7 s (720 k-points) on 4 vCPUs (AMD EPYC).", "Our DFT code, r²SCAN single point with band energies, 3 runs (6 atoms, 192 k-points): from 6 s (bands at 30 k-points) to 8 s (bands at 89 k-points) on 4 vCPUs (AMD EPYC), summing to 20 s.", "Our DFT code, HSE06 single point with band energies (6 atoms, 192 k-points, bands at 5 k-points): 35 s on 16 vCPUs (Intel Xeon).", "Our DFT code, r²SCAN single point with band energies (6 atoms, 324 k-points, bands at 4 k-points): 9 s on 4 vCPUs (Intel Xeon).", "Our DFT code, r²SCAN DFPT Γ-point phonons, permittivity and Born charges with their ground state (6 atoms, 324 k-points, further k-points of its own for the field's response): 71 s on 4 vCPUs (Intel Xeon).", "pydefect, finite-size charge corrections, 63 runs: 2 to 3 s each on 4 vCPUs, summing to 2.4 min.", "Its runs, timed or not, include those on the perfect crystal, and any on an element, but not those behind its hull of competing phases."]}}